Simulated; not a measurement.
{"property": "binding energies and charge levels of a defect pair", "host": "germanium", "formula": "Ge", "space_group": "Fd-3m", "defect": "As on a site of Ge next to Bi on a site of Ge", "symbol": "As_Ge–Bi_Ge", "method": "The defects' values and the gaps are calculated by DFT, and not measured. The main ones are the hybrid HSE06's, with r²SCAN's beside them where those were obtained. The program is the DFT code, a plane-wave PAW code, at 420 eV, with one mean-value k-point in each supercell. In every functional the cell is held at r²SCAN's lattice, and the host's sites and the distances between them are r²SCAN's. At each charge r²SCAN relaxed many starts in the small cell (sites, bonds made or broken, spins and random moves), and the best of those in the main cell. HSE06 then relaxed the best few at the charges that might be stable, with further starts where a carrier might settle on one atom. In the main cell the lowest states' energies add r²SCAN's change from that k-point to a 2×2×2 mesh. Charged cells have Kumagai and Oba's correction (Phys. Rev. B 89, 195205), by our own code, with the static permittivity. Band edges are the perfect crystal's in the same functional, a hybrid's from a coarse mesh plus r²SCAN's change to a fine one, and they aren't shifted to the measured gap. As a check of the size, r²SCAN's lowest structures were relaxed again in the large cell. There is no spin–orbit coupling, dispersion term or vibrational energy. Each run's spin is collinear and fixed. Open shells with no net spin were tried only on dangling bonds in a covalent crystal, or where some moments had turned over by themselves. Holes on separate anions were mostly tried only with parallel spins, so their net spin is undecided.", "known_error": "Against 60 measured levels of pairs, most of them in Si and none a deep one in an oxide, this method's HSE06 missed by 0.09 eV on average and by at most 0.42, so close levels or spins may be in the wrong order, and 14 of the 60 came out metastable or at or beyond a band's edge. Against 18 measured binding energies HSE06 missed by 0.21 eV on average and by at most 0.74, nearly always binding too strongly. Other functionals' values weren't checked against measurements. Levels in wide-gap oxides and nitrides are probably less sure, since they move with the share of exact exchange. The large cell moved about 95% of r²SCAN's levels and bindings by 0.09 eV or less, though it tends to move a layered host's further. Searching 61 defects again, with three times the random moves, found a lower state in HSE06 for 5 of them, by 0.2 to 0.5 eV, and at 7 of 183 stable charges.", "definitions": "The two parts are nearest neighbours of their kinds of site, and an interstitial lies beside its partner or on an atom beside it. A binding energy is the separate parts' energy less the pair's, so it's positive where they attract. At a fixed charge the parts share it in the cheapest way that their counted states allow, which may leave a hole (h⁺) or an electron (e⁻) to the crystal. At a given Fermi level each has its own stable charge, and electrons come and go at that level. A neutral defect is the lowest of its neutral state and its charged ones with their carriers given to the crystal, at the band's edge or self-trapped. Each charge has the lowest sites, shape and spin that were found for it, so a level may join states on unlike sites. Levels are thermodynamic. Stable charges, structures and unlabelled values are HSE06's. A level at or just beyond an edge is of a localised state, and may lie inside the real gap, above all where HSE06's is too narrow. Another functional's values are for the same charges, from its own valence band, and may lie outside its own gap. They're left out where no such state was obtained in it, or its lowest isn't counted. A state isn't counted if a carrier has over 30% of its weight spread on the far half of the atoms, so shallow, hydrogen-like levels are missing, and such a donor or acceptor shows as charged across the gap. Nor is one in which the host breaks down at an extreme charge, by joining its anions with more holes than the parts bring or by further atoms leaving their sites, though most that have a milder charge's shape do count, as do most pairs with v_O at +2. Such states weren't searched in full. A state's energy is its cell's less the perfect cell's, with its electrons exchanged at the valence band's top and no reservoir for its atoms. Its nearest atoms are in Å from its middle. An atom's moment is the spin in its share of the cell, which can be a neighbour's dangling bond's. A small v is a vacancy.", "notes_with_values_in_HSE06_unless_they_name_another_method": [], "band_gap_eV": {"HSE06": 0.75, "r2SCAN": 0.35}, "binding_energies": {"at_fixed_charge": [{"reaction": "As_Ge(+1) + Bi_Ge(+1) → As_Ge–Bi_Ge(+2)", "binding_eV": {"HSE06": -0.34, "r2SCAN": -0.31, "r2SCAN_in_the_large_cell": -0.31}}, {"reaction": "As_Ge(+1) + Bi_Ge(+1) + 2 e⁻ → As_Ge–Bi_Ge(0)", "binding_eV": {"HSE06": 0.52}}], "by_fermi_level_in_HSE06": [{"fermi_level": "the valence band's top", "reaction": "As_Ge(+1) + Bi_Ge(+1) → As_Ge–Bi_Ge(+2)", "binding_eV": {"HSE06": -0.34}}, {"fermi_level": "mid-gap", "reaction": "As_Ge(+1) + Bi_Ge(+1) + 2 e⁻ → As_Ge–Bi_Ge(0)", "binding_eV": {"HSE06": -0.23}}, {"fermi_level": "the conduction band's bottom", "reaction": "As_Ge(+1) + Bi_Ge(+1) + 2 e⁻ → As_Ge–Bi_Ge(0)", "binding_eV": {"HSE06": 0.52}}], "between_neutral_defects_in_HSE06": {"binding_eV": {"HSE06": 0.52}, "with_their_carriers_in_the_crystal": ["As_Ge(+1)", "Bi_Ge(+1)"]}, "further_apart_in_r2SCAN": {"charge": 2, "about": "Some pairings beyond nearest neighbours, on the nearest pair's kinds of site, each relaxed once at its spin, with no search. A negative energy means that it's bound more strongly.", "pairings": [{"sites_apart_Å": 4.01, "energy_above_the_nearest_pair_eV": {"r2SCAN": -0.1}}, {"sites_apart_Å": 4.71, "energy_above_the_nearest_pair_eV": {"r2SCAN": -0.12}}, {"sites_apart_Å": 5.68, "energy_above_the_nearest_pair_eV": {"r2SCAN": -0.16}}]}}, "stable_charges_in_HSE06": [2, 0], "charge_transition_levels": [{"transition": "(+2/0)", "above_valence_band_eV": {"HSE06": 0.32, "r2SCAN": 0.14, "r2SCAN_in_the_large_cell": 0.15}, "below_conduction_band_in_HSE06_eV": 0.43}], "levels_of_metastable_charges_between": [{"transition": "(+2/+1)", "above_valence_band_eV": {"HSE06": 0.43, "r2SCAN": 0.18}, "below_conduction_band_in_HSE06_eV": 0.32}, {"transition": "(+1/0)", "above_valence_band_eV": {"HSE06": 0.2, "r2SCAN": 0.11}, "below_conduction_band_in_HSE06_eV": 0.54}], "parts_alone": {"As_Ge": {"stable_charges_in_HSE06": [1], "charge_transition_levels": []}, "Bi_Ge": {"stable_charges_in_HSE06": [1], "charge_transition_levels": []}}, "states": [{"method": "HSE06, with r²SCAN's change to the finer mesh in its energy", "charge": 2, "stable_for_fermi_levels_eV": [0.0, 0.32], "net_spin_μB": 0, "structure": "One As lies on a 4-fold site of Ge, with 3 Ge at 2.49 Å and 1 Bi at 2.71 Å. One Bi lies on a 4-fold site of Ge, with 3 Ge at 2.70 Å and 1 As at 2.71 Å. Those two atoms are 2.71 Å apart.", "energy_eV": {"HSE06": -8664.652}, "of_which_Kumagai_Oba_correction_eV": 0.374, "nearest_atoms": ["As 0.78 -0.79 0.79", "Bi -0.78 0.79 -0.79", "Ge 2.16 -2.16 -0.77", "Ge -0.78 -2.17 2.17", "Ge 2.16 0.77 2.16", "Ge -2.31 2.30 0.85", "Ge -2.31 -0.85 -2.30", "Ge 0.85 2.31 -2.31"]}, {"method": "HSE06, with r²SCAN's change to the finer mesh in its energy", "charge": 1, "stable_for_fermi_levels_eV": null, "net_spin_μB": 1, "structure": "One As lies 0.31 Å from a 4-fold site of Ge, with 3 Ge at 2.46 to 2.48 Å and 1 Bi at 2.78 Å. One Bi lies on a 4-fold site of Ge, with 3 Ge at 2.69 to 2.70 Å and 1 As at 2.78 Å. Those two atoms are 2.78 Å apart. Its largest moments, in μB, are 0.17 on As and 0.11 on Bi.", "energy_eV": {"HSE06": -8664.221}, "of_which_Kumagai_Oba_correction_eV": 0.124}, {"method": "HSE06, with r²SCAN's change to the finer mesh in its energy", "charge": 0, "stable_for_fermi_levels_eV": [0.32, 0.75], "net_spin_μB": 0, "structure": "One As lies between the sites, with 6 Ge at 2.45 to 3.15 Å. One Bi lies 0.40 Å from a 4-fold site of Ge, with 3 Ge at 2.71 Å and 1 As at 3.34 Å. A 4-fold site of Ge is empty, 1.29 Å from the As and 2.06 Å from the Bi. Those two atoms are 3.34 Å apart.", "energy_eV": {"HSE06": -8664.017}, "of_which_Kumagai_Oba_correction_eV": 0, "nearest_atoms": ["As 0.89 0.89 -0.89", "Bi -1.04 -1.04 1.04", "Ge -1.32 1.64 -1.64", "Ge 1.64 1.64 1.32", "Ge 1.64 -1.32 -1.64", "Ge -2.75 -2.75 -0.17", "Ge 0.17 -2.75 2.75", "Ge -2.75 0.17 2.75", "Ge 0.13 3.05 -3.05", "Ge 3.05 3.05 -0.13", "Ge 3.05 0.13 -3.05"], "next_state_found": {"method": "HSE06", "higher_by_eV": {"HSE06": 0.4}, "net_spin_μB": 0, "structure": "One As lies 0.42 Å from a 4-fold site of Ge, with 3 Ge at 2.44 to 2.46 Å and 1 Bi at 2.84 Å. One Bi lies on a 4-fold site of Ge, with 3 Ge at 2.69 to 2.71 Å and 1 As at 2.84 Å. Those two atoms are 2.84 Å apart."}}], "search": {"charges_tried": [-2, -1, 0, 1, 2, 3, 4], "r2SCAN_relaxations_in_the_small_cell": 332, "r2SCAN_relaxations_in_the_main_cell": 21, "HSE06_relaxations": 5}, "host_crystal": {"lattice": "relaxed in r²SCAN", "primitive_cell_Å": ["0.0000 2.8377 -2.8377", "-2.8373 -2.8377 0.0000", "0.0000 2.8377 2.8377"], "atoms_Å": ["Ge -2.1280 0.7094 -2.1283", "Ge -0.7093 2.1283 2.1283"], "static_permittivity_in_r2SCAN_xx_yy_zz": [17.6, 17.6, 17.6], "supercells": {"small": {"atoms": 64, "nearest_image_Å": 11.3}, "main": {"atoms": 216, "nearest_image_Å": 17.0, "matrix": [[3, 6, 3], [3, 0, 3], [3, 0, -3]], "k_point": [0.23, -0.23, -0.25]}, "large": {"atoms": 440, "nearest_image_Å": 23.7}}}, "run_times": ["search of many r²SCAN relaxations, four at a time, in the small cell, 11 runs (64 atoms): 594 to 2,388 s each on 16 vCPUs (AMD EPYC).", "r²SCAN relaxation, in the main cell: 79 s on 32 vCPUs (AMD EPYC).", "r²SCAN relaxation, in the main cell, 24 runs: 6 to 25 s each on one H100.", "HSE06 band edges, in the primitive cell (2 atoms): 10 s on 32 vCPUs (AMD EPYC).", "r²SCAN band edges, in the primitive cell, 2 runs (2 atoms): 6 to 20 s each on 32 vCPUs (AMD EPYC).", "HSE06 relaxation, in the main cell, 6 runs: 16 to 46 s each on one H100.", "r²SCAN single point, in the main cell on 2×2×2 k-points: 239 s on 32 vCPUs (AMD EPYC).", "r²SCAN single point, in the main cell on 2×2×2 k-points, 12 runs: 11 to 21 s each on one H100.", "r²SCAN single point, in the main cell, 3 runs: 5 to 8 s each on one H100.", "r²SCAN relaxation, in the large cell, 3 runs: 14 to 19 s each on one H100."]}